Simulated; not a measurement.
{"formula": "FeAs2O4", "space_group": "P4_2/mbc", "property": "altermagnetism and spin splitting", "method": {"name": "r²SCAN+U (U = 2.5 eV on Fe)", "program": "dft", "known_error": "Its classing of a given order agreed with a second analysis for all 137 antiferromagnets in our tests, so it is as sure as the calculated order and structure."}, "notes": ["The remaining notes are on the crystal's structure and ground state.", "In our tests on oxides, the gap in r²SCAN with a U missed measured ones by 0.5 eV on average, and was about as often too wide as too narrow.", "r²SCAN+U can choose the wrong magnetic order, or give one to a crystal that really has none."], "structure": {"cell": {"a": 8.525, "c": 5.625}, "sites": [["Fe", "4d", 0, 0.5, 0.25], ["As", "8h", 0.1735, 0.1888, 0], ["O", "8g", 0.1845, 0.6845, 0.25], ["O", "8h", 0.1407, 0.3899, 0]], "relaxed_in": "r²SCAN+U (U = 2.5 eV on Fe)", "starting_structure": "a calculated one from the Alexandria database"}, "values": {"is_altermagnet": false, "largest_spin_moment_within_a_sphere_μB": 3.44, "best_other_order_less_best_altermagnet_meV_per_magnetic_atom": -27}, "ground_state": {"method": "r²SCAN+U", "program": "dft", "energy_above_hull_meV_per_atom": 0, "magnetic_order": "antiferromagnetic"}, "notes_on_the_results": {"notes": ["In the calculated order, spins are opposed in all of the Fe–Fe pairs at 2.81 Å. The real crystal's pattern can be another.", "It isn't an altermagnet, since an inversion takes one spin's atoms to the other's, which makes the two spins' bands the same at every k-point. Of the orders that were searched, the best altermagnet lies 27 meV per Fe higher. That compares the best order of each sort on the structure and k-points of the search's rougher runs, and so leaves out what each gains by relaxing."]}}